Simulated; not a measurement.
{"formula": "Sr2SnO4", "space_group": "P4_2/ncm", "property": "elastic stiffness", "method": {"name": "r²SCAN, from the stresses under strains of about 1% with the atoms relaxed, at 0 K", "program": "dft", "known_error": "In our tests of r²SCAN on semiconductors and insulators without moments, the bulk modulus was typically 6% from the measured one (167 crystals), and the shear modulus 4%, mostly too high (57)."}, "notes": ["The constants are the independent ones, in Voigt's notation, with x along a and y in the plane of a and b.", "The first three moduli are a polycrystal's, as Hill's means of Reuss's and Voigt's bounds, and they give the sound speeds and the Debye temperature. The hydrostatic bulk modulus is a single crystal's, in the limit of zero pressure. The minimum conductivity is Cahill's estimate of what vibrations alone would carry in the same solid fully disordered, at high temperature, and isn't the crystal's.", "An elastically stable crystal can still have unstable vibrations.", "The values leave out spin–orbit coupling.", "The remaining notes are on the crystal's structure and ground state.", "The gap in r²SCAN is typically 20 to 30% too narrow, by our tests."], "structure": {"origin_choice": 2, "cell": {"a": 5.773, "c": 12.502}, "sites": [["Sr", "8i", 0.0116, 0.0116, 0.1468], ["Sn", "4c", 0, 0, 0.5], ["O", "4a", 0.75, 0.25, 0], ["O", "4e", 0.25, 0.25, 0.4753], ["O", "8i", 0.0364, 0.0364, 0.6628]], "relaxed_in": "r²SCAN", "starting_structure": "a calculated one from the Materials Project"}, "values": {"bulk_modulus_GPa": 123, "shear_modulus_GPa": 56.8, "young_modulus_GPa": 148, "poisson_ratio": 0.3, "elastically_stable": true, "elastic_constants_GPa": {"C11": 169, "C12": 95.0, "C13": 90.9, "C33": 221, "C44": 59.6, "C66": 80.3}, "density_g_per_cm3": 5.71, "hydrostatic_bulk_modulus_GPa": 122, "bulk_modulus_bounds_GPa": [122, 124], "shear_modulus_bounds_GPa": [55.0, 58.7], "universal_anisotropy_index": 0.35, "bulk_over_shear_modulus": 2.16, "young_moduli_along_x_y_z_GPa": [106, 106, 158], "linear_compressibilities_along_x_y_z_per_TPa": [3.11, 3.11, 1.97], "longitudinal_sound_speed_km_per_s": 5.9, "transverse_sound_speed_km_per_s": 3.16, "mean_sound_speed_km_per_s": 3.52, "debye_temperature_K": 427, "minimum_lattice_thermal_conductivity_W_per_m_K": 1.1}, "measured": ["Measured on Sr2SnO4 (I4/mmm): bulk modulus 122 GPa (powder, synchrotron XRD in a diamond anvil cell)."], "ground_state": {"method": "r²SCAN", "program": "dft", "energy_above_hull_meV_per_atom": 0, "magnetic_order": "none"}, "notes_on_the_results": {"notes": ["The remaining notes are on the crystal's structure and ground state.", "The crystal's relaxation began in space group Pccn with 28 atoms in the primitive cell, and ended within 0.03 Å of the higher symmetry of space group P4_2/ncm."]}, "run_times": {"this_property": ["r²SCAN relaxation in a fixed cell for the elastic constants, 7 runs (28 atoms, 48 k-points): from 11 s (1 step) to 24 s (5 steps) on 16 vCPUs (AMD EPYC), summing to 2.3 min."]}}